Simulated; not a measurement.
{"formula": "Zn3MnS4", "space_group": "P-43m", "property": "electric field gradients and quadrupole couplings", "method": {"name": "r²SCAN", "program": "dft", "known_error": "In our tests on 74 crystals, none a known magnet or with a U, 83 quadrupole couplings lay typically 10% from the measured ones, but small ones can be far off, and in four salts with nearly degenerate d orbitals Fe's Mössbauer splittings were mostly 1.6 to 3 times too large."}, "notes": ["The gradients are for atoms at rest. Vzz is the tensor's principal value of largest size. A coupling is the size of eQVzz/h, for the isotope's tabulated quadrupole moment Q (Stone, IAEA, INDC(NDS)-0833, 2021).", "The gradients are those of the magnetic state, whose order, uneven filling of the orbitals or slight distortion can give a site a gradient or an asymmetry that the structure's symmetry forbids. Where it makes a site's atoms differ, the largest is given. An NQR line leaves out the hyperfine field of that order, which would split it.", "The remaining notes are on the crystal's structure and ground state.", "r²SCAN can choose the wrong magnetic order, or give one to a crystal that really has none."], "caution": "The crystal's structure or ground state is in some doubt; see the notes after the results.", "values": {"sites": {"Zn": {"Vzz_1e21_V_per_m2": -0.8, "asymmetry": 0.01, "Vzz_axis": "along ⟨100⟩", "isotope": "67Zn", "quadrupole_coupling_size_MHz": 2.36, "highest_NQR_line_MHz": 0.707}, "Mn": {"Vzz_1e21_V_per_m2": 0.026, "asymmetry": 0.0, "isotope": "55Mn", "quadrupole_coupling_size_MHz": 0.21, "highest_NQR_line_MHz": 0.063}, "S": {"Vzz_1e21_V_per_m2": -3.23, "asymmetry": 0.01, "isotope": "33S", "quadrupole_coupling_size_MHz": 5.43, "highest_NQR_line_MHz": 2.71}}}, "structure": {"cell": {"a": 5.44}, "sites": [["Zn", "3c", 0, 0.5, 0.5], ["Mn", "1a", 0, 0, 0], ["S", "4e", 0.2546, 0.2546, 0.2546]], "relaxed_in": "r²SCAN", "starting_structure": "a calculated one from the Alexandria database"}, "ground_state": {"method": "r²SCAN", "program": "dft", "energy_above_hull_meV_per_atom": 17, "magnetic_order": "antiferromagnetic"}, "notes_on_the_results": {"notes": ["Among the atoms of Zn, Vzz lies along 3 different directions.", "The remaining notes are on the crystal's structure and ground state.", "Another structure of this formula, one from the Materials Project in space group P3m1, lies 6 meV per atom below the crystal.", "Without a U, the gap in r²SCAN of a compound with moments on an open d shell can be several times too narrow."]}, "run_times": {"this_property": ["r²SCAN single point with electric field gradients (16 atoms, 128 k-points, spin-polarised): 42 s on 4 vCPUs (AMD EPYC)."]}}